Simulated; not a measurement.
{"formula": "Ba6AgN", "space_group": "R-3", "property": "orbital make-up of the electronic states", "method": {"name": "r²SCAN, with Löwdin's projections of the states", "program": "our DFT code", "known_error": "In our tests on 61 crystals, our DFT code and VASP agreed within 0.05 eV on a centre and 1 point on a share nine times in ten, but another choice of orbitals often changes a share by 10 to 60% of itself, and typically moves a centre by 0.1 eV, or by 0.3 for an early metal's d and 0.7 for a metal's p."}, "notes": ["Our DFT code projects the states on free atoms' orbitals, made orthogonal by Löwdin's method, and our own script averages over energy, so counts and shares are approximate.", "The remaining notes are on the crystal's structure and ground state.", "r²SCAN can give a metal moments that are too large, or that the real one lacks, and can choose the wrong order."], "caution": "Some of these results are doubtful; see the notes after them.", "values": {"filled_shells": null, "shares_at_the_fermi_level_percent": null}, "structure": {"cell": {"a": 7.73, "c": 21.869}, "sites": [["Ba", "18f", 0.004, 0.2952, 0.4248], ["Ag", "3a", 0, 0, 0], ["N", "3b", 0, 0, 0.5]], "relaxed_in": "r²SCAN", "starting_structure": "a calculated one from the Alexandria database"}, "ground_state": {"method": "r²SCAN", "program": "our DFT code", "energy_above_hull_meV_per_atom": 61, "magnetic_order": "ferromagnetic", "kind_of_order_is_decided_in_this_method": false}, "notes_on_the_results": {"notes": ["A run for this analysis departs from the ground state's: a moment differs by 0.32 μB. So one of the two isn't converged, or they are in different states. For that reason its figures, which follow, don't count as the crystal's values. Filled states per atom, of the shells that this analysis covers, with their centre, and in brackets their mean energies around the 10% and the 90% mark: Ba 5p, 6.0 electrons at −14.41 eV (−14.80 to −14.10); Ag 4d, 9.9 electrons at −4.85 eV (−4.87 to −4.83); N 2p, 4.8 electrons at −2.04 eV (−2.27 to −1.37). Energies are from the Fermi level, and states are counted down to −12 eV, or −17 for Ba 5p. A shell may have gaps between its marks, and a little weight in a distant band can pull either one far out.", "A run for this analysis departs from the ground state's: a moment differs by 0.32 μB. So one of the two isn't converged, or they are in different states. For that reason its figures, which follow, don't count as the crystal's values. States at the Fermi level, per eV and per atom of each element: Ba 5d 0.786, Ag 4d 0.027 and N 2p 0.164. So the states there are 75% Ba 5d, 3% N 2p and 22% in other orbitals. The d shell of Ba is wide enough to take in part of its neighbours' states, so its share can be too high. All the states, of both spins, per eV and atom: 0.784 at the Fermi level. Below it they average 0.752 over 0.3 eV and 0.664 over 1.5 eV, and above it 0.763 and 1.279. Within 1.5 eV of the Fermi level, and averaged over about 0.1 eV, that density is highest (1.64) at +0.85 eV. It is lowest (0.087) at the lower end of that range.", "The remaining notes are on the crystal's structure and ground state.", "The magnetic order is undecided, since no order with opposed spins was tried."]}, "run_times": {"this_property": ["Our DFT code, r²SCAN single point with density of states, 8 runs (8 atoms, 10×10×10 k-mesh for the density of states, spin-polarised): from 2.0 min (6×6×6 k-mesh) to 11 min (9×9×9 k-mesh) on 16 vCPUs (AMD EPYC), summing to 40 min.", "Of these, the runs added for the analysis of the shells (methods run: r²SCAN) used 5.5 vCPU-hours.", "Of these, the runs added for the analysis of the Fermi level (methods run: r²SCAN) used 5.3 vCPU-hours.", "A calculation may also rest on runs that weren't added for it."]}}